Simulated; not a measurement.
{"formula": "Sr3P6O6N8", "space_group": "P-3", "property": "point defect", "of": {"defect": "interstitial Sr"}, "method": {"name": "r²SCAN supercell at one k-point, searched from several starting structures in PBEsol, corrected for its size, and set against HSE06's band edges", "program": "VASP 6.6.1, with our DFT code for the band edges and the permittivity, and pydefect 0.10.1 for the correction"}, "notes": ["Charges from +2 to −4 were calculated, in a supercell of 69 atoms whose images lie 9.5 Å apart. There, at one mean-value k-point, away from Γ, VASP relaxed 15 defect structures with PBEsol, and then, with r²SCAN, the best at each charge that the defect held. A relaxation stops, often at its first step in the second functional, once it is predicted to gain under 4 meV more in the first or 8 meV in the second, and that gain is counted. One that runs out of steps may have up to 50 meV left. The size correction (after Kumagai and Oba) uses a static permittivity of 9.9 to 12.9 by axis.", "Only its likeliest places were calculated, so a lower one may have been missed. Only the nearest neighbours are listed, so longer bonds may be left out.", "The remaining notes are on the crystal's structure and ground state.", "The gap in r²SCAN is typically 20 to 30% too narrow, by our tests."], "caution": "Some of these results are doubtful; see the notes after them.", "values": {"stable_charges": null, "transition_levels": null, "formation_energy_with_fermi_level_at_valence_band_top_eV": null, "formation_energy_with_fermi_level_in_mid_gap_eV": null}, "structure": {"cell": {"a": 7.312, "c": 6.031}, "sites": [["Sr", "1a", 0, 0, 0], ["Sr", "2d", "1/3", "2/3", 0.1158], ["P", "6g", 0.176, 0.3982, 0.6104], ["O", "6g", 0.0739, 0.3641, 0.8387], ["N", "2d", "1/3", "2/3", 0.58], ["N", "6g", 0.0275, 0.3302, 0.3942]], "relaxed_in": "r²SCAN", "starting_structure": "a measured one from the Crystallography Open Database"}, "ground_state": {"method": "r²SCAN", "program": "our DFT code", "energy_above_hull_meV_per_atom": 0, "magnetic_order": "none"}, "notes_on_the_results": {"notes": ["The band edges are HSE06's, by our DFT code, 6.0 eV apart. Aligned by the mean electrostatic potential, HSE06's valence-band top lies 0.63 eV below r²SCAN's, and its conduction-band bottom 0.24 eV above r²SCAN's, whose gap is 5.14 eV with the supercell's settings. Unless it is said below, a deep level stays put while those edges move, so its depth changes by that edge's shift.", "The defect's levels aren't settled, since at a charge of −3 and −4 the whole cell rearranged. Started from the same rearrangement, the perfect supercell gains nothing that matters in PBEsol, so the rearrangement is the defect's own, and reaches too far for this cell.", "The study goes on without counting those runs of the defect, so none of the numbers below is settled. As the Fermi level rises through the gap, the defect's charge goes from +2 to 0, then −2, then −3, then −4. (+2/0) lies 3.71 eV above the valence-band top and 2.30 eV below the conduction-band bottom. It takes more than one electron at once (negative U), and there the charge +1 lies 0.53 eV higher. (0/−2) lies 3.90 eV above the valence-band top and 2.11 eV below the conduction-band bottom. It takes more than one electron at once (negative U), and there the charge −1 lies 0.50 eV higher. (−2/−3) lies 5.57 eV above the valence-band top and 0.44 eV below the conduction-band bottom. (−3/−4) lies 5.82 eV above the valence-band top and 0.20 eV below the conduction-band bottom.", "At a charge of +2, it has 6 N at 2.50 to 2.75 Å, 3 O at 2.61 Å, 3 P at 2.69 Å and 1 Sr at 2.85 Å, and one Sr atom has moved 0.9 Å away from it. At a charge of 0, it has 4 N at 2.48 to 2.90 Å, 3 O at 2.54 to 2.61 Å, 4 P at 2.69 to 2.79 Å and 1 Sr at 2.81 Å, and one Sr atom has moved 1.0 Å away from it. At a charge of −2, it has 5 N at 2.42 to 2.94 Å, 3 O at 2.54 to 2.61 Å, 4 P at 2.68 to 2.80 Å and 1 Sr at 2.88 Å, and 2 P atoms have moved 1.0 to 1.1 Å off their sites. At a charge of −3, with one unpaired electron and 39% of the atoms' spin on one Sr, it has 3 N at 2.49 to 2.54 Å, 3 O at 2.51 to 2.62 Å, 4 P at 2.68 to 2.83 Å and 1 Sr at 2.72 Å, and one Sr atom has moved 1.1 Å away from it. At a charge of −4, it has 3 N at 2.46 Å, 3 O at 2.55 Å, 4 P at 2.74 to 2.97 Å and 1 Sr at 2.86 Å, and one Sr atom has moved 1.1 Å away from it.", "Formation energy, not settled: 6.43 eV with the Fermi level in mid-gap (0.42 eV at the valence-band top and 2.98 eV at the conduction-band bottom), with a chemical potential, counted from the element at 0 K, of −3.70 eV for Sr, in equilibrium with elemental P, solid SrP₂N₄ from the Materials Project and solid Sr₃(PO₄)₂ from the Materials Project. By these energies the crystal can't form from N₂ and O₂ at 1000 K and 1 bar (−1.03 eV for N and −1.10 eV for O), so the growth that needs the least of those gases is taken, whether or not it is the best.", "At a charge of −3 the defect can capture a hole from the valence-band top, which frees 5.57 eV. Its luminescence isn't settled, since its levels aren't, so these numbers are only for information. The atoms then move, by 9.1 amu^½ Å in mass-weighted distance, and give 1.28 eV to phonons, so the emission peaks at 4.29 eV. Of that relaxation, 0.38 eV is the correction for the cell's size, mostly for the ions' polarisation beyond it. The motion and its forces are only those within the cell. By the forces that set off that motion, the phonons' mean energy is 76 meV, and so the Huang–Rhys factor is 17. That makes the band 0.73 eV wide at half its height in the cold, and 0.77 eV at 300 K. The two states' parabolas cross 3.6 eV up, which is the classical barrier to capture without light. Any error in HSE06's gap passes into these energies.", "At a charge of −2, −3 and −4 at least one starting structure didn't settle, or rearranged the whole cell, and is left out. That near the conduction-band bottom, and at so high a charge, (−3/−4) may not lie in the gap at all, given the error of the correction for the cell's size. At a charge of −2 or −3 or −4 the defect has more electrons than its kind usually holds. The extra electrons may be trapped on the host's atoms beside it, and no run shows whether they would be lower if trapped far away.", "These further numbers aren't settled. States at a charge of −3 and −4 aren't counted, since the whole cell rearranged. If they are counted, then by r²SCAN's own states, at +2, +1, 0, −1, −2, −3 and −4, (−2/−4) lies 1.59 eV below the conduction-band bottom, and the uncounted state at a charge of −3 misses being stable by 0.65 eV."], "on_the_method": {"known_error": "This sort of defect wasn't checked systematically, but donors' levels deeper than 0.1 eV were 0.4 eV from measured ones on average, and anion vacancies' 0.6 eV; formation energies were 0.5 eV off for Schottky and Frenkel pairs, nearly all in halides, and a like calculation of neutral oxygen vacancies was 0.8 eV off."}}, "run_times": {"this_property": ["Our DFT code, r²SCAN single point (23 atoms, 4×4×4 k-mesh): 12 s on 4 vCPUs (AMD EPYC).", "Our DFT code, HSE06 single point with band energies (23 atoms, 3×3×3 k-mesh, bands at 2 k-points): 49 s on 16 vCPUs (AMD EPYC).", "Our DFT code, r²SCAN single point with band energies (23 atoms, 80 k-points, bands at 4 k-points): 10 s on 4 vCPUs (AMD EPYC).", "Our DFT code, r²SCAN DFPT Γ-point phonons, permittivity and Born charges with their ground state (23 atoms, 4×4×4 k-mesh, further k-points of its own for the field's response): 53 s on 16 vCPUs (AMD EPYC).", "pydefect, finite-size charge corrections, 23 runs: 2 to 3 s each on 4 vCPUs, summing to 52 s.", "Its runs, timed or not, include those on the perfect crystal, and any on an element, but not those behind its hull of competing phases."]}}